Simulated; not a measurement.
{"formula": "Cu3P11", "space_group": "Cm", "property": "orbital make-up of the electronic states", "method": {"name": "r²SCAN, with Löwdin's projections of the states", "program": "our DFT code", "known_error": "In our tests on 61 crystals, our DFT code and VASP agreed within 0.05 eV on a centre and 1 point on a share nine times in ten, but another choice of orbitals often changes a share by 10 to 60% of itself, and typically moves a centre by 0.1 eV, or by 0.3 for an early metal's d and 0.7 for a metal's p."}, "notes": ["Our DFT code projects the states on free atoms' orbitals, made orthogonal by Löwdin's method, and our own script averages over energy, so counts and shares are approximate.", "A shell's centre is the mean energy of the middle 80% of its filled states, over all its element's atoms, and its marks are the means around their 10% and 90% points. Its count includes its share of the bonds, so a formally empty shell has one too.", "Energies are from the valence-band top, and states are counted down to −12 eV, or −17 for P 3p. A shell may have gaps between its marks, so its centre is a mean and needn't be a level. Weight in a distant band can pull a mark far out, and the centre too.", "The shares of the highest filled and the lowest empty state are means over any states that are degenerate with them. Those within 0.3 eV can differ, since a flatter band nearby can outweigh that state.", "The rest of the states lies in shells that aren't named, such as most elements' outer s, or in no orbital, as between the atoms. Most metals' empty p shells aren't projected on, so their neighbours' counts and shares take in part of that weight."], "values": {"filled_shells": {"Cu 3d": {"electrons_per_atom": 9.7, "centre_eV": -2.92, "lower_mark_eV": -4.3, "upper_mark_eV": -1.6}, "P 3p": {"electrons_per_atom": 3.5, "centre_eV": -4.83, "lower_mark_eV": -10.6, "upper_mark_eV": -1.3}}, "shares_within_0.3_eV_of_the_valence_band_top_percent": {"P 3p": 61, "Cu 3d": 23, "the rest": 16}, "shares_within_0.3_eV_of_the_conduction_band_bottom_percent": {"P 3p": 65, "Cu 3d": 5, "the rest": 30}, "shares_of_the_highest_filled_state_percent": {"P 3p": 64, "Cu 3d": 21, "the rest": 15}, "shares_of_the_lowest_empty_state_percent": {"P 3p": 64, "Cu 3d": 6, "the rest": 30}}, "structure": {"cell": {"a": 12.616, "b": 7.239, "c": 6.336, "beta": 119.44}, "sites": [["Cu", "2a", 0, 0, 0], ["Cu", "2a", 0.2878, 0, 0.5656], ["Cu", "2a", 0.5789, 0, 0.3892], ["P", "2a", 0.0808, 0, 0.4247], ["P", "2a", 0.4724, 0, 0.9547], ["P", "2a", 0.7988, 0, 0.6075], ["P", "4b", 0.018, 0.2535, 0.5199], ["P", "4b", 0.0679, 0.2624, 0.9092], ["P", "4b", 0.2573, 0.3433, 0.0419], ["P", "4b", 0.3245, 0.2651, 0.4191]], "relaxed_in": "r²SCAN", "starting_structure": "a calculated one from the Open Quantum Materials Database"}, "ground_state": {"method": "r²SCAN", "program": "our DFT code", "energy_above_hull_meV_per_atom": 22, "magnetic_order": "none"}, "notes_on_the_results": {"notes": ["The remaining notes are on the crystal's structure and ground state.", "At its size, the gap in r²SCAN is typically 20 to 40% too narrow, by our tests, and can be under half the real one."]}, "run_times": {"this_property": ["Our DFT code, r²SCAN single point with density of states (14 atoms, 6×6×6 k-mesh, 10×10×10 k-mesh for the density of states): 61 s on 16 vCPUs (AMD EPYC)."]}}